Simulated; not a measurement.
{"formula": "Si", "space_group": "Fd-3m", "property": "a dopant's or impurity's charge states, levels and formation energy", "of": {"defect": "interstitial Mg"}, "series": ["Guests between the atoms in Si (Fd-3m)", "Mg between the atoms in different crystals"], "results": {"r²SCAN": {"method": {"name": "r²SCAN supercell at one k-point, searched from several starting structures in PBEsol, corrected for its size, and set against HSE06's band edges, with the energies of the states that are stable or nearly so from a larger supercell of 128 atoms at four k-points", "program": "VASP 6.6.1 for the supercells and the alignment of the band edges, and our DFT code for the host's permittivities, gap in HSE06 and competing phases, with our own scripts for the search, the relaxations and the size correction", "known_error": "As it's run here, against 10 measured levels of interstitials (all in Si or Ge), this method was 0.08 eV off on average, or 7% of the gap (18% at worst), where guessing mid-gap is 27% off. Any that it didn't find in the gap (2) count as at its edge. That passed our mark. The tests of the method as it's run here weren't blind: the calculation, and our rules for which values count, were refined after results on those cases had been seen, though nothing was fitted to them. Formation energies were checked only for 8 interstitial 3d metals in Si, and were 0.43 eV (16%) from measured ones on average, and mostly too low.", "formation_energies": "They are VASP's, all raised by 0.03 eV, which is our DFT code's difference from it on single points at a charge of +2, each with its own elements. That is because VASP's PAW files here are lighter."}, "values": {"host_band_gap_in_HSE06_eV": 1.14, "stable_charges": [2, 1, 0], "further_charges_may_be_stable": true, "transition_levels": [{"charges": "+2/+1", "rests_on": "a hydrogen-like model with r²SCAN's band mass", "above_valence_band_eV": 1.03, "below_conduction_band_eV": 0.11, "kind": "shallow donor"}, {"charges": "+1/0", "rests_on": "a hydrogen-like model with r²SCAN's band mass", "above_valence_band_eV": 1.11, "below_conduction_band_eV": 0.03, "kind": "shallow donor"}], "formation_energy_with_fermi_level_at_valence_band_top_eV": {"+2": 1.06, "+1": 2.09, "0": 3.2}, "formation_energy_with_fermi_level_in_mid_gap_eV": 2.2, "growth_for_these_energies": {"favours_the_defect": "most", "chemical_potentials_from_elements_at_0_K_eV": {"Mg": -0.31}, "in_equilibrium_with": ["solid Mg₂Si from the Materials Project"]}}, "bader_charges": {"method": "Bader's partition of r²SCAN's density in our DFT code, on VASP's structures and spins, in units of e. They are usually much smaller than formal charges.", "doubt": "For this defect, or for many in silicon, our DFT code warned of the partition, or left some electrons in basins without a nucleus. So all these charges may be far off.", "by_the_cell's_charge": {"+2": {"guest": 1.64, "nearest_neighbours": [{"element": "Si", "count": 10, "mean_charge": -0.32, "in_the_perfect_crystal": 0.0}]}}}, "second_code": {"method": "Our DFT code repeated the stable states in r²SCAN as single points on VASP's structures and spins, with its own PAW files and its own energies of the elements. It then searched each for a lower electronic state, with the spin free and the atoms held. The structures, the band edges, any change in a larger supercell and any hydrogen-like estimate are taken from the first calculation, so those aren't checked.", "formation_energy_from_the_elements_in_mid_gap": {"VASP_eV": 1.87, "dft_eV": 1.89, "difference_as_percent": 1.3}, "search_by_charge": {"+2": "It found no state more than 0.05 eV lower."}}}, "HSE06": {"method": {"name": "HSE06 supercell at one k-point, with the atoms relaxed from where r²SCAN left them after a search in PBEsol, and corrected for its size, with r²SCAN's changes of energy in a larger supercell of 128 atoms at four k-points", "program": "Our DFT code, after the semilocal runs in VASP 6.6.1, with our own scripts for the search, the relaxations and the size correction", "known_error": "As it's run here, against 9 measured levels of interstitials (all in Si or Ge), this method was 0.13 eV off on average, or 12% of the gap (28% at worst), where guessing mid-gap is 26% off. Any that it didn't find in the gap (2) count as at its edge. That missed our pass mark, since it lacked over a fifth of the levels. It gave no value for 1 more. The tests of the method as it's run here weren't blind: the calculation, and our rules for which values count, were refined after results on those cases had been seen, though nothing was fitted to them."}, "values": {"host_band_gap_eV": 1.14, "stable_charges": [2, 1, 0], "further_charges_may_be_stable": true, "transition_levels": [{"charges": "+2/+1", "above_valence_band_eV": 0.78, "below_conduction_band_eV": 0.36, "doubt": "One of its states may have a widely spread carrier, so it is less sure"}, {"charges": "+1/0", "above_valence_band_eV": null, "below_conduction_band_eV": null}]}}, "DD-RSH-CAM": {"method": {"name": "DD-RSH-CAM supercell at one k-point, with the atoms relaxed from where r²SCAN left them after a search in PBEsol, and corrected for its size, with r²SCAN's changes of energy in a larger supercell of 128 atoms at four k-points", "program": "Our DFT code, after the semilocal runs in VASP 6.6.1, with our own scripts for the search, the relaxations and the size correction", "known_error": "As it's run here, against 9 measured levels of interstitials (all in Si or Ge), this method was 0.23 eV off on average, or 20% of the gap (54% at worst), and mostly too high, where guessing mid-gap is 26% off. Any that it didn't find in the gap (2) count as at its edge. That missed our pass mark, since it lacked over a fifth of the levels. It gave no value for 1 more. The tests of the method as it's run here weren't blind: the calculation, and our rules for which values count, were refined after results on those cases had been seen, though nothing was fitted to them."}, "values": {"host_band_gap_eV": 1.09, "stable_charges": [2, 1, 0], "further_charges_may_be_stable": true, "transition_levels": [{"charges": "+2/+1", "above_valence_band_eV": 0.68, "below_conduction_band_eV": 0.41, "doubt": "One of its states may have a widely spread carrier, so it is less sure"}, {"charges": "+1/0", "above_valence_band_eV": null, "below_conduction_band_eV": null}]}}}, "formation_energy_from_the_elements_in_mid_gap": {"about": "The guest comes from its element at 0 K, and any atom that it replaces returns to its own, so no compound limits their chemical potentials. The Fermi level is in the middle of HSE06's gap, and each method has its own lowest charge there. The elements have r²SCAN's structures and magnetic orders in each method, but for weak moments and moves worth under 0.05 eV, and any change that r²SCAN found in a larger supercell is added in each. Unless it's noted otherwise, the r²SCAN and rev-vdW-DF2 values are VASP's, shifted by our DFT code's difference from it on single points in r²SCAN. The HSE06 value comes from the same code and supercells as its levels, with no dispersion forces. The rev-vdW-DF2 value comes from single points in VASP on r²SCAN's structures and spins, at each charge within 0.5 eV of the lowest in r²SCAN. HSE06's and rev-vdW-DF2's formation energies haven't been checked against measurements.", "r²SCAN": {"program": "VASP, shifted towards our DFT code", "charge": 2, "energy_eV": 1.89}, "HSE06": {"program": "our DFT code", "charge": 2, "energy_eV": 1.97, "by_charge_with_fermi_level_at_valence_band_top_eV": {"+2": 0.82, "+1": 1.6}}, "rev-vdW-DF2": {"program": "VASP, shifted towards our DFT code", "charge": 2, "energy_eV": 1.98}, "agreement": {"on_the_sign": "they agree", "spread_eV": 0.09, "spread_as_percent_of_the_mean_size": 5}}, "explaining_quantities": {"about": "These are for the first supercell, and the charges that came out stable, except those whose energy is only an estimate. Each functional relaxes from the last one's structure, and stops once it's predicted to gain under 8 meV more (16 in r²SCAN, after its first step), so distances may be a few hundredths of an Å off its own minimum, or still the last one's. One k-point can split bonds that should be equal, by as much as 6% for a soft centre in a narrow gap, and so a splitting of that size doesn't show a real distortion. A guest's move off its site may be false too. Orbitals are Kohn–Sham ones at the supercell's one k-point, which misses the band edges, and count from that functional's own valence-band top with no correction for the cell's charge, so they aren't transition levels. The nearest atoms needn't all be bonded.", "host_band_edges_on_r²SCAN's_structure_with_the_mean_potentials_aligned": {"r²SCAN": {"valence_band_top_eV": 0.0, "conduction_band_bottom_eV": 0.79}, "HSE06": {"valence_band_top_eV": -0.26, "conduction_band_bottom_eV": 0.88}}, "host_static_permittivity_in_r²SCAN_principal_values": [11.7, 11.7, 11.7], "r²SCAN": {"moments_and_shares": "within VASP's atomic spheres", "by_charge": {"+2": {"nearest_atoms_Å": {"Si": [2.48, 2.48, 2.49, 2.49, 2.76, 2.77, 2.78, 2.78, 2.78, 2.79]}, "largest_move_of_a_host_atom_Å": 0.15, "the_cell's_moment_μB": 0, "highest_filled_orbital": {"eV": -0.27, "percent_on_the_guest": 0}, "lowest_empty_orbital": {"eV": 0.94, "percent_on_the_guest": 11}}}}, "HSE06": {"moments_and_shares": "Hirshfeld's and Voronoi's, in our DFT code", "by_charge": {"+2": {"nearest_atoms_Å": {"Si": [2.49, 2.49, 2.51, 2.76, 2.77, 2.77, 2.77, 2.78, 2.79]}, "largest_move_of_a_host_atom_Å": 0.16, "the_cell's_moment_μB": 0, "highest_filled_orbital": {"eV": -0.34, "percent_on_the_guest": 0}, "lowest_empty_orbital": {"eV": 1.32, "percent_on_the_guest": 6}}, "+1": {"nearest_atoms_Å": {"Si": [2.49, 2.75, 2.77, 2.77, 2.77, 2.77, 2.77]}, "largest_move_of_a_host_atom_Å": 0.14, "the_cell's_moment_μB": 1, "moment_on_the_guest_μB": 0.06, "highest_filled_orbital": {"eV": 1.01, "percent_on_the_guest": 7}, "lowest_empty_orbital": {"eV": 1.4, "percent_on_the_guest": 5}}}}, "DD-RSH-CAM": {"moments_and_shares": "Hirshfeld's and Voronoi's, in our DFT code", "by_charge": {"+2": {"nearest_atoms_Å": {"Si": [2.49, 2.51, 2.75, 2.77, 2.77, 2.77, 2.77, 2.79]}, "largest_move_of_a_host_atom_Å": 0.16, "the_cell's_moment_μB": 0, "highest_filled_orbital": {"eV": -0.32, "percent_on_the_guest": 0}, "lowest_empty_orbital": {"eV": 1.26, "percent_on_the_guest": 6}}, "+1": {"no_atom_moved_in_this_functional": true, "nearest_atoms_Å": {"Si": [2.51, 2.75, 2.76, 2.76, 2.77, 2.77, 2.77]}, "largest_move_of_a_host_atom_Å": 0.16, "the_cell's_moment_μB": 1, "moment_on_the_guest_μB": 0.05, "highest_filled_orbital": {"eV": 0.88, "percent_on_the_guest": 7}, "lowest_empty_orbital": {"eV": 1.33, "percent_on_the_guest": 5}}}}}, "structure": {"host": {"relaxed_in": "r²SCAN", "relaxed_by": "our DFT code", "origin_choice": 2, "cell": {"a": 5.444}, "sites": [["Si", "8a", 0.125, 0.125, 0.125]], "starting_structure": "a measured one from the Crystallography Open Database"}, "defect_in_r²SCAN": {"supercell_vectors_Å": [[8.167, -8.167, 0.0], [8.167, 0.0, 8.167], [0.0, -8.167, 8.167]], "the_16_nearest_atoms_from_the_guest_by_charge_Å": {"+2": [["Si", -1.43, 1.42, 1.45], ["Si", 1.42, -1.43, 1.45], ["Si", -1.44, -1.45, -1.42], ["Si", 1.45, 1.44, -1.43], ["Si", 0.0, 0.0, -2.76], ["Si", 0.01, 2.77, 0.01], ["Si", 2.78, 0.01, 0.01], ["Si", -2.78, -0.01, 0.02], ["Si", -0.01, -2.78, 0.02], ["Si", 0.0, 0.0, 2.79], ["Si", -1.38, 1.37, -4.07], ["Si", 1.38, -1.38, -4.07], ["Si", -1.37, 4.09, -1.35], ["Si", -4.09, 1.37, -1.35], ["Si", 1.37, -4.1, -1.35], ["Si", 4.09, -1.38, -1.35]]}}}, "notes": {"on all the methods": ["Charges from +2 to 0 were calculated, in a supercell of 54 atoms whose images lie 11.5 Å apart. There, at one mean-value k-point, away from Γ, VASP relaxed eleven defect structures with PBEsol, and then, with r²SCAN, the best at each charge that the defect held. A relaxation stops, often at its first step in the second functional, once it is predicted to gain under 4 meV more in the first or 8 meV in the second (16 after its first step), and that gain is counted. One that runs out of steps may have up to 50 meV left. The size correction (after Kumagai and Oba) uses a static permittivity of 11.7. Of the structures in PBEsol, 4 began from random places, at a charge of +2. Where PBEsol left other forms near the best there, the lowest few were relaxed in r²SCAN too. Last, one in PBEsol began from the best structure of a nearby charge. That stage found no clearly lower state that is counted.", "Only its likeliest places and some random ones were calculated, so a lower one may have been missed.", "A guest that takes a host atom's site, and leaves that atom between the others, can count as this defect too, but the search often misses such forms. The values aren't compared with those of the two as separate defects, which may cost less.", "Only the nearest neighbours are listed, so longer bonds may be left out.", "Every value leaves out spin–orbit coupling, which in r²SCAN narrows the host's gap by 0.02 eV (2%).", "The host was relaxed with its symmetry kept. On a coarser k-mesh that both codes took, VASP's gap with the supercell's PAW files differs from our DFT code's in HSE06 by +0.010 eV (+0.9%), and in DD-RSH-CAM by +0.034 eV (+3.1%).", "DD-RSH-CAM's share of exact exchange comes from the electronic permittivity in r²SCAN, and wasn't made self-consistent. Fitted to the screening in the random-phase approximation on r²SCAN's bands, its inverse range is 1.23 Å⁻¹.", "The search can still miss a lower structure. In 91 settled defects of a random sample, twelve further random starting structures at each charge that they held lowered the least energy at some Fermi level by over 0.1 eV in 11, in r²SCAN's first supercell. The median of those falls was 0.4 eV (17% of the gap), and the largest 1.9 eV. Counting unstable charges too, 27 of 424 states fell by over 0.1 eV. This record's values include no such further random structures.", "To scale any error here, 0.1 eV is 8.8% of this crystal's gap in HSE06. The tests and other runs of ours that the methods' notes cite mostly used earlier builds of the programs."], "on r²SCAN": ["Aligned by the mean electrostatic potential, HSE06's valence-band top lies 0.26 eV below r²SCAN's, and its conduction-band bottom 0.09 eV above r²SCAN's, whose gap is 0.79 eV with the supercell's settings. Unless it is said below, a deep level stays put while those edges move, so its depth changes by that edge's shift.", "With r²SCAN, VASP also relaxed the states that are stable or nearly so in a larger supercell, of 128 atoms whose images lie 15.4 Å apart, and corrected them likewise. That changed their energies by −0.06 eV at +2. In that cell they and the perfect crystal were last relaxed with four k-points in place of one, which by itself changed their energies by up to 0.01 eV. The results include those changes, while the structures are the first cell's. Any other charge takes the change of the nearest one that was repeated. Counting from the valence-band top, the first cell alone gave (+2/+1) shallow, about 0.11 eV from the conduction-band bottom by a hydrogen-like model; (+1/0) shallow, about 0.027 eV from the conduction-band bottom by a hydrogen-like model.", "The level (+2/+1) is shallow: no deeper state of its electron was found by a search that began in PBEsol, and a hydrogen-like model with a calculated band mass of 0.28 free-electron masses binds it by roughly 0.11 eV. The level (+1/0) is shallow: no deeper state of its electron was found by a search that began in PBEsol, and a hydrogen-like model with a calculated band mass of 0.28 free-electron masses binds it by roughly 0.027 eV.", "At a charge of +2, it has 10 Si at 2.48 to 2.79 Å.", "From its element at 0 K, whatever else that would form, it costs 0.31 eV less.", "No run was made at a negative charge, since the search stops where PBEsol shows no level of the defect's own for more electrons, so such a state isn't ruled out.", "The chemical potentials rest on energies at 0 K in r²SCAN, by our DFT code, of the elements, the host and any competing phases, each relaxed within its symmetry and searched for lower magnetic states in small cells. Those phases were picked from lists of known and predicted crystals by earlier calculations and learned potentials' estimates, so one may have been missed. Unmeasured cells that seem to be only the host with a little of the guest weren't counted."], "on HSE06": ["Our DFT code then relaxed the perfect cell and three of the defect's structures in HSE06, on the same lattice. The perfect cell's atoms hardly moved. The valence-band top is the perfect cell's highest level, moved by HSE06's step from its k-point to the true top, and the gap of 1.1 eV is HSE06's by our DFT code.", "A carrier is widely spread in the hybrid. Such an electron's level is less sure.", "At each structure's end our DFT code searched for a lower electronic state, with the net spin free. The atoms were held in that search, so it can miss a state that is lower only once they have moved. For the states that count it found none more than 0.03 eV lower.", "With r²SCAN, VASP also relaxed the states that are stable or nearly so in a larger supercell, of 128 atoms whose images lie 15.4 Å apart, and corrected them likewise. That changed their energies by −0.06 eV at +2. In that cell they and the perfect crystal were last relaxed with four k-points in place of one, which by itself changed their energies by up to 0.01 eV. HSE06 wasn't run in that cell, and its energies at those charges are given the same changes. Any other charge takes the change of the nearest one that was repeated.", "As the Fermi level rises through the gap, the defect's charge goes from +2 to +1, then 0. (+2/+1) lies 0.78 eV above the valence-band top and 0.36 eV below the conduction-band bottom. (+1/0) isn't settled: at a charge of 0, a further electron may well be held like the one before it, but this method can't show by how much. It isn't known whether the defect can turn negative.", "Counting from the valence-band top, the study from r²SCAN's energies, in the same gap, has (+2/+1) shallow, about 0.11 eV from the conduction-band bottom by a hydrogen-like model; (+1/0) shallow, about 0.027 eV from the conduction-band bottom by a hydrogen-like model.", "At a charge of +2, it has 10 Si at 2.49 to 2.79 Å. At a charge of +1, with one unpaired electron, it has 10 Si at 2.49 to 2.77 Å.", "The defect's own relaxation in HSE06 gained 0.00 eV at +2, 0.00 eV at +1 and 0.01 eV at 0. At a charge of +1 a carrier has a wide orbital, which in so small a cell gains up to 0.12 eV too much by exchange with itself, so it may be bound that much less.", "The following capture's numbers are only for information, and aren't settled, since a carrier has a wide orbital, which so small a cell confines. At a charge of +1 the defect can capture a hole from the valence-band top, which frees 0.78 eV. The atoms then move, by 0.5 amu^½ Å in mass-weighted distance, and give 0.05 eV to phonons, so the emission peaks at 0.73 eV. They relax too little within the cell for the phonons' energy to be told from noise, but by a classical estimate the band is 0.12 eV wide at half its height at 300 K. As it came, that energy is 49 meV, for a Huang–Rhys factor of 1.1, which is only for information. The two states' parabolas cross 2.5 eV up, which is the classical barrier to capture without light. Any error in HSE06's gap passes into these energies.", "These further numbers aren't settled. By HSE06's own states, at +2, +1 and 0, (+1/0) lies 1.07 eV inside the conduction band. The energy of so spread an electron depends on the cell. At its one k-point, the perfect crystal's lowest empty level lies 0.43 eV above the conduction-band bottom, and the electron gains up to 0.12 eV by exchange with itself."], "on DD-RSH-CAM": ["Our DFT code then relaxed the perfect cell and three of the defect's structures in DD-RSH-CAM, on the same lattice. The perfect cell's atoms hardly moved. The valence-band top is the perfect cell's highest level, moved by DD-RSH-CAM's step from its k-point to the true top, and the gap of 1.1 eV is DD-RSH-CAM's by our DFT code. DD-RSH-CAM's share of exact exchange falls from 100% at short range to 8% at long range, which is the inverse of the crystal's electronic permittivity, and is half way between at 0.4 Å.", "A carrier is widely spread in the hybrid. Such an electron's level is less sure.", "At each structure's end our DFT code searched for a lower electronic state, with the net spin free. The atoms were held in that search, so it can miss a state that is lower only once they have moved. For the states that count it found none more than 0.03 eV lower.", "With r²SCAN, VASP also relaxed the states that are stable or nearly so in a larger supercell, of 128 atoms whose images lie 15.4 Å apart, and corrected them likewise. That changed their energies by −0.06 eV at +2. In that cell they and the perfect crystal were last relaxed with four k-points in place of one, which by itself changed their energies by up to 0.01 eV. DD-RSH-CAM wasn't run in that cell, and its energies at those charges are given the same changes. Any other charge takes the change of the nearest one that was repeated.", "As the Fermi level rises through the gap, the defect's charge goes from +2 to +1, then 0. (+2/+1) lies 0.68 eV above the valence-band top and 0.41 eV below the conduction-band bottom. (+1/0) isn't settled: at a charge of 0, a further electron may well be held like the one before it, but this method can't show by how much. It isn't known whether the defect can turn negative.", "Counting from the valence-band top, the study from r²SCAN's energies, in HSE06's gap of 1.1 eV, has (+2/+1) shallow, about 0.11 eV from the conduction-band bottom by a hydrogen-like model; (+1/0) shallow, about 0.027 eV from the conduction-band bottom by a hydrogen-like model.", "At a charge of +2, it has 10 Si at 2.49 to 2.79 Å. At a charge of +1, with one unpaired electron, it has 10 Si at 2.50 to 2.77 Å.", "The defect's own relaxation in DD-RSH-CAM gained 0.01 eV at +2, 0.00 eV at +1 and 0.02 eV at 0. At a charge of +1 a carrier has a wide orbital, which in so small a cell gains up to 0.16 eV too much by exchange with itself, so it may be bound that much less.", "The following capture's numbers are only for information, and aren't settled, since a carrier has a wide orbital, which so small a cell confines. At a charge of +1 the defect can capture a hole from the valence-band top, which frees 0.68 eV. The atoms then move, by 0.4 amu^½ Å in mass-weighted distance, and give 0.04 eV to phonons, so the emission peaks at 0.64 eV. They relax too little within the cell for the phonons' energy to be told from noise, but by a classical estimate the band is 0.10 eV wide at half its height at 300 K. As it came, that energy is 50 meV, for a Huang–Rhys factor of 0.7, which is only for information. The two states' parabolas cross 2.9 eV up, which is the classical barrier to capture without light. Any error in DD-RSH-CAM's gap passes into these energies.", "These further numbers aren't settled. By DD-RSH-CAM's own states, at +2, +1 and 0, (+1/0) lies 1.02 eV inside the conduction band. The energy of so spread an electron depends on the cell. At its one k-point, the perfect crystal's lowest empty level lies 0.41 eV above the conduction-band bottom, and the electron gains up to 0.16 eV by exchange with itself."]}, "run_times": ["HSE06 single point, with a search for lower states, in our DFT code (54 atoms): 59 s on 8 vCPUs (AMD EPYC).", "HSE06 relaxation, with a search for lower states, in our DFT code, 4 runs (54 to 55 atoms): 28 to 283 s each on 8 vCPUs (AMD EPYC).", "HSE06 band edges of the host in our DFT code (2 atoms): 4 s on 16 vCPUs (AMD EPYC).", "DD-RSH-CAM single point, with a search for lower states, in our DFT code (54 atoms): 73 s on 8 vCPUs (AMD EPYC).", "DD-RSH-CAM relaxation, with a search for lower states, in our DFT code, 4 runs (54 to 55 atoms): 30 to 223 s each on 8 vCPUs (AMD EPYC).", "DD-RSH-CAM band edges of the host in our DFT code (2 atoms): 5 s on 16 vCPUs (AMD EPYC).", "HSE06 single point, with a search for lower states, in our DFT code (55 atoms): 11 s on one H100.", "DD-RSH-CAM single point, with a search for lower states, in our DFT code (55 atoms): 13 s on one H200.", "HSE06 single point of a reference in our DFT code (2 atoms): 17 s on 8 vCPUs (AMD EPYC).", "r²SCAN single point, with a search for lower states, in our DFT code, 2 runs (54 to 55 atoms): 20 to 24 s each on 8 vCPUs (AMD EPYC).", "r²SCAN single point of a reference in our DFT code (2 atoms): 3 s on 8 vCPUs (AMD EPYC)."]}